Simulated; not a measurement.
{"formula": "CuNi2TeO6", "space_group": "P1", "property": "magnetic ground state among collinear orders", "method": {"name": "r²SCAN+U (U = 3 eV on Cu and 2.4 eV on Ni)", "program": "dft", "known_error": "On oxides and halides with a U in our tests, it told rightly whether a magnet has a net moment or is an antiferromagnet in 158 of 184, missed measured ordered moments by 0.3 μB on average, and gave an order to 10 of 11 that really have none. Its competing phases and elements may have used one too. Put on one zero, their energies agreed within 0.13 meV per atom in nine of ten, but about one magnetic run in fifty ended in another state."}, "notes": ["The moments are spins alone, and a site's is that within a sphere whose radius is about 0.4 of its atom's shortest bond.", "A label such as Ni1 counts that element's sites, in the structure's order.", "The values with spin–orbit coupling rest on a further run, with no atom moved and the spins started along c. All the others leave it out.", "In our tests on ten oxides and oxychlorides of divalent Cu, the gap in r²SCAN with a U missed measured ones by 0.4 eV on average, and was from 1.0 too narrow to 0.4 too wide.", "Where Cu is beyond divalent, the gap and the moments can be false: r²SCAN with a U gave both to LaCuO₃, whose films are paramagnetic metals (Wang et al., arXiv:2504.07369, 2025)."], "caution": "Some of these results are doubtful; see the notes after them.", "structure": {"cell": {"a": 5.024, "b": 5.158, "c": 5.383, "alpha": 63, "beta": 89.46, "gamma": 61.53}, "sites": [["Cu", "1a", 0, 0, 0], ["Ni", "1a", 0.2079, 0.5822, 0.6095], ["Ni", "1a", 0.7248, 0.5607, 0.1355], ["Te", "1a", 0.5158, 0.9721, 0.5338], ["O", "1a", 0.1368, 0.0794, 0.3178], ["O", "1a", 0.3035, 0.0889, 0.809], ["O", "1a", 0.4403, 0.4218, 0.3414], ["O", "1a", 0.5939, 0.5179, 0.7963], ["O", "1a", 0.7919, 0.8025, 0.3174], ["O", "1a", 0.9041, 0.7912, 0.8115]], "relaxed_in": "r²SCAN+U (U = 3 eV on Cu and 2.4 eV on Ni)", "starting_structure": "a calculated one from the Alexandria database"}, "values": {"magnetic_order": "ferrimagnetic", "kind_of_order_is_decided_in_this_method": false, "net_moment_μB_per_formula_unit": 1.0, "magnetisation_T": 0.11, "site_moments_μB": {"Cu": 0.72, "Ni1": -1.66, "Ni2": 1.68, "O1": 0.03, "O2": 0.08, "O5": 0.03, "O6": 0.07}, "with_spin_orbit": {"sizes_of_spin_moments_μB": {"Cu": 0.72, "Ni": 1.67}, "net_spin_moment_μB_per_formula_unit": 1.0}, "without_it_on_the_same_k_points": {"sizes_of_spin_moments_μB": {"Cu": 0.72, "Ni": 1.67}, "net_spin_moment_μB_per_formula_unit": 1.0}, "list_of_orders": [{"order": "spins opposed in none of the Cu–Ni1 pairs at 2.83 Å, none of the Cu–Ni2 pairs at 2.98 Å, none at 3.01 Å, none at 3.10 Å, all of the Cu–Ni1 pairs at 3.42 Å, all of the Ni1–Ni2 pairs at 3.79 Å and all at 4.01 Å", "energy_meV_per_magnetic_atom": -13.0}, {"order": "the ground state's order (spins opposed in all of the Cu–Ni1 pairs at 2.83 Å, none of the Cu–Ni2 pairs at 2.98 Å, none at 3.01 Å, none at 3.10 Å, all of the Cu–Ni1 pairs at 3.42 Å, all of the Ni1–Ni2 pairs at 3.79 Å and all at 4.01 Å)", "energy_meV_per_magnetic_atom": -12.6}, {"order": "spins opposed in none of the Cu–Ni1 pairs at 2.83 Å, all of the Cu–Ni2 pairs at 2.98 Å, none at 3.01 Å, none at 3.10 Å, none of the Cu–Ni1 pairs at 3.42 Å, all of the Ni1–Ni2 pairs at 3.79 Å and none at 4.01 Å", "energy_meV_per_magnetic_atom": -10.2}, {"order": "Cu opposed to Ni (spins opposed in all of the Cu–Ni1 pairs at 2.83 Å, all of the Cu–Ni2 pairs at 2.98 Å, all at 3.01 Å, all at 3.10 Å, all of the Cu–Ni1 pairs at 3.42 Å, none of the Ni1–Ni2 pairs at 3.79 Å and none at 4.01 Å)", "energy_meV_per_magnetic_atom": -1.5}, {"order": "parallel spins", "energy_meV_per_magnetic_atom": 0}]}, "ground_state": {"method": "r²SCAN+U", "program": "dft", "energy_above_hull_meV_per_atom": 26}, "notes_on_the_results": {"notes": ["By their coarse meshes of k-points, the list's energies can be several meV off.", "The magnetic order is undecided, since the lowest states are too close to rank with confidence. One of them has opposed spins and no net moment, and the values are for another. Spins are opposed in all of the Cu–Ni1 pairs at 2.83 Å and in none of the Cu–Ni2 pairs at 2.98 Å.", "No state is clearly lower than this one, of those found from 33 collinear starts. The list's distances and energies, per Cu or Ni atom, are from rougher runs with fewer k-points, on the structure relaxed from parallel spins. With the two compared states relaxed and with the full k-points, this state lies 13.6 meV per Cu or Ni atom below parallel spins. The gap depends on the order: in r²SCAN+U and on the same k-points, another state, with opposed spins and no net moment, has a gap that is 0.11 eV wider. The list leaves out further states, from −10.1 up.", "The electrons with a U may settle in several states, and this is the lowest that a search found in this cell."]}}